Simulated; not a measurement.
{"step": "MoOCl3* → MoCl3* + O*", "face": "Mo(321)", "about": "Part of a network of reactions for the thermal atomic layer deposition of Mo on itself. The slab was cut from the crystal at rev-vdW-DF2's lattice (a = 3.149 Å), and is 8.2 Å thick, with its lowest 45% of atoms held. It has narrow (110) terraces, between close-packed steps. In rev-vdW-DF2's tests of this slab with Cl, CO and an adatom, a finer k-mesh than the energies' moved an energy of adsorption by up to 0.02 eV (0.9%), a wider cell (where the site was the same) by 0.010 eV (0.5%), and more held layers by 0.007 eV (0.4%), where the percentages are of those energies' mean size.", "method": "Plane-wave PAW DFT in our DFT code. rev-vdW-DF2 made the structures and vibrations, from starts that learned potentials proposed, and r²SCAN+rVV10, optB88-vdW and RPBE are single points on those structures. optB88-vdW is close kin to rev-vdW-DF2, so their agreement shows little, and RPBE has no dispersion, so it binds large fragments too weakly. A star marks what is adsorbed. Each fragment is alone in its cell on a clean face, where a film that grows is crowded and rough. Energies are electronic, with no zero-point energy unless they say so. The slab is Mo66, with its lowest 30 atoms held, in a cell of 1.11 nm² by 22.5 Å, with a dipole correction. Its k-mesh is 2×2 shifted for structures and 3×3 for energies, which are extrapolated from a Gaussian smearing of 0.2 eV. Each energy had a search for lower electronic states. rev-vdW-DF2's also tested for a magnet, and the other methods have spin only where it found one. Wavenumbers are with the slab held still, so by the reduced mass the stretch of a bond to one of its atoms is too low, by up to about half where that atom is much the lighter. Reactants and products are each at their lowest found, and apart, from runs that aren't among those timed here. For a metal complex that any cycle doses, a whole silane, H2, O2, O3 and N2O, that is only among the forms in which it lands from the gas. Free molecules and solids were relaxed in rev-vdW-DF2 too, in cells and meshes of their own, and each method has one cutoff for them and the slab. Atoms count as bonded within 1.22 times the sum of their covalent radii plus 0.1 Å, and hollows of different stacking aren't told apart.", "search": "The learned potential PET-MAD began 18 scans and 40 guesses with the bonds half made, and refined the lowest, which it also tried at 24 other places. Another learned potential climbed from 32 copies of the lowest tops. DFT tried 3 of the lowest paths, and a lower one may exist. Moves between sites and conformers are taken to be faster than the step. One calculator jumped between all these structures, which is the likely cause of any warning on its trajectory's energy.", "known_errors": ["Against 15 barriers of small molecules on Ru, Rh, Ir and NiAl, derived from measurements (three are those of functionals that match molecular beams, one of them RPBE), the mean absolute error was 0.41 eV (46% of the mean size) in rev-vdW-DF2, 0.50 (55%) in r²SCAN+rVV10, 0.35 (39%) in optB88-vdW and 0.16 (18%) in RPBE. On average rev-vdW-DF2 put the 7 from the gas 0.56 eV (77%) too low, the 5 splittings on the surface 0.29 eV (31%) too low and the 3 recombinations 0.28 eV (22%) too high. In rev-vdW-DF2, 29 differences between them of over 0.2 eV (0.87 on average) were 58% off, and 86% had the right sign. So rev-vdW-DF2 missed our pass mark (0.2 eV and 25%, with differences under 50% off and 85% right in sign). RPBE met it. Trends between faces are barely tested. No measured case had a halogen, a precursor or a large ligand, or was on Mo or a silicide.", "In all 26 whole reactions that were checked against tabulated enthalpies (of metal halides, carbonyls and RuO₄), all four methods put the way from the gaseous precursor to the film too far uphill, by a mean 1.6 to 1.9 eV a molecule (47% to 57% of the mean size). Their spread doesn't show this error, and how it's shared among the steps is unknown.", "A random 162 steps were searched again on PET-MAD alone, about three times as hard and from another seed. In rev-vdW-DF2 its top was over 0.1 eV lower (about 14% of a typical barrier) in 24, and that much higher in 11. Only 10 of the lower ones were converged saddles that lead to the products, and those were at most 0.5 eV lower.", "As a test of the program alone, VASP made r²SCAN+rVV10 single points on the same structures for 1099 steps of smaller fragments without spin. Its barriers differed from our DFT code's by a mean 0.004 eV (0.6% of their mean size), and by at most 0.03."], "outcome": "The top is a saddle that was converged on DFT's forces, with a negative curvature along its mode. DFT relaxations from its two sides gave the structures before and after it. Those could stop at 0.05 eV/Å, so either may be a shelf and no true minimum.", "top_above_the_reactants_eV": {"rev-vdW-DF2": 0.52, "r²SCAN+rVV10": 0.54, "optB88-vdW": 0.5, "RPBE": 0.38, "range": "0.16 eV, 33% of their mean size (0.04 eV without RPBE)"}, "top_above_the_free_molecule_eV": {"rev-vdW-DF2": -5.93, "r²SCAN+rVV10": -6.42, "optB88-vdW": -5.85, "RPBE": -3.98, "range": "2.44 eV, 44% of their mean size (0.57 eV without RPBE)", "signs": "agree"}, "rates": {"about": "By transition-state theory, at kT/h over the highest in free energy of the top and the two sides, with no tunnelling, diffusion or count of equivalent paths. Where two fragments meet, a constant is per site, and is to be multiplied by both coverages. The adsorbate's atoms vibrate harmonically on a rigid slab, with imaginary modes and those under 50 cm⁻¹ raised to that, which understates the entropy of what is loosely bound.", "°C": [200, 300, 400], "forward": {"rev-vdW-DF2_zero_point_change_to_the_top_eV": -0.03, "rev-vdW-DF2_prefactor_over_the_top_at_300_°C_per_s": "2.4e+13", "log10_rate_constant_per_s": {"rev-vdW-DF2": [8.1, 9.1, 9.8], "r²SCAN+rVV10": [7.8, 8.9, 9.6], "optB88-vdW": [8.3, 9.2, 9.9], "RPBE": [9.6, 10.3, 10.8], "range": [1.8, 1.4, 1.2], "range_without_RPBE": [0.5, 0.3, 0.3]}}, "from_the_gas": {"about": "Of an ideal gas that is trapped at every collision, and then either leaves or takes this step, on 15 sites a nm².", "collisions_per_site_and_s_at_10_Pa": [5500.0, 5000.0, 4600.0], "log10_chance_per_collision": {"rev-vdW-DF2": [0.0, 0.0, 0.0], "r²SCAN+rVV10": [0.0, 0.0, 0.0], "optB88-vdW": [0.0, 0.0, 0.0], "RPBE": [0.0, 0.0, 0.0], "range": [0.0, 0.0, 0.0], "range_without_RPBE": [0.0, 0.0, 0.0]}}}, "in_rev-vdW-DF2": {"apart": {"MoOCl3*": "Mo to 5 Mo; Cl to 3 Mo; Cl to 2 Mo; Cl to 1 Mo; O to 2 Mo", "O*": "O to 3 Mo"}, "along_the_path": {"before": {"eV_against_the_top_on_the_structures_mesh": -0.41, "parting_Mo1–O5_Å": 2.09, "bonded": "Mo to 6 Mo; Cl to 2 Mo; Cl to 3 Mo; Cl to 1 Mo; O to 3 Mo"}, "top": {"eV_against_the_top_on_the_structures_mesh": 0.0, "parting_Mo1–O5_Å": 2.69, "bonded": "Mo to 6 Mo; Cl to 2 Mo (×2); Cl to 1 Mo; O to 2 Mo"}, "after": {"eV_against_the_top_on_the_structures_mesh": -1.19, "parting_Mo1–O5_Å": 3.91, "bonded": "Mo to 6 Mo; Cl to 2 Mo; Cl to 1 Mo; Cl to 3 Mo; O to 2 Mo"}}, "at_the_top": {"bonds_to_the_slab_Å": {"Mo1–Mo(s)": [2.43, 2.58, 2.63, 3.16, 3.38, 3.39], "Cl2–Mo(s)": [2.45, 2.58], "Cl3–Mo(s)": [2.53, 2.74], "Cl4–Mo(s)": [2.51], "O5–Mo(s)": [1.92, 2.02]}, "own_bonds_Å": {"Mo1–Cl2": 2.86, "Mo1–Cl3": 2.65, "Mo1–Cl4": 2.46}, "bader_charge_e": -2.14, "bader_charges_e": {"Mo1": 0.66, "Cl2": -0.58, "Cl3": -0.6, "Cl4": -0.58, "O5": -1.03}, "work_function_eV": {"clean": 4.45, "with_it": 4.75}, "d_band_centre_of_the_bonded_atoms_when_clean_eV": -0.19, "largest_move_of_a_slab_atom_Å": 0.18, "wavenumbers_cm-1": "156i 50 60 70 92 106 129 145 182 186 221 251 259 356 545", "structure_Å": "Mo1 0.00 0.00 0.83; Cl2 -0.88 -2.35 2.20; Cl3 -0.10 2.55 1.51; Cl4 2.22 -0.28 1.85; O5 -2.63 0.11 1.37; Mo(s) -0.12 -0.61 -1.52; Mo(s) -2.12 1.27 -1.50; Mo(s) 0.86 1.87 -0.73; Mo(s) 2.84 -0.02 -0.56; Mo(s) -0.11 -3.29 0.07; Mo(s) -2.11 -1.41 0.15; Mo(s) -1.16 3.76 -0.71; Mo(s) -4.05 0.52 0.13"}}, "notes": ["MoCl3* has no energy, as it relaxed to MoCl* + 2 Cl*.", "Past the top further bonds part, to give MoCl2* + Cl* + O*, so the path doesn't end at the equation's products, and any backward rate follows only from detailed balance."], "doubts": ["Some of these results are doubtful; see the notes after them."], "notes_on_the_results": {"doubts": ["On PET-MAD the molecule broke as it landed in 84 of 112 tries, so it probably also has a faster way to split than this one."]}, "run_times": ["a search for a fragment's poses with the learned potential PET-MAD (71 atoms): 1,003 s on 16 vCPUs (AMD EPYC).", "a search for a step's saddles with the learned potential PET-MAD (71 atoms): 1,223 s on 16 vCPUs (AMD EPYC).", "rev-vdW-DF2 search for a saddle and its ends in our DFT code, with the learned potential PET-MAD choosing the steps, 2 runs (71 atoms): 1,048 to 5,657 s each on 16 vCPUs (AMD EPYC).", "rev-vdW-DF2 relaxation of a slab in our DFT code (66 atoms): 29 s on 16 vCPUs (AMD EPYC).", "rev-vdW-DF2 single point on a slab in our DFT code, with a search for lower electronic states, 3 runs (66 to 71 atoms): 15 to 331 s each on 16 vCPUs (AMD EPYC).", "r²SCAN+rVV10 single point on a slab in our DFT code, with a search for lower electronic states, 2 runs (66 to 71 atoms): 109 to 200 s each on 16 vCPUs (AMD EPYC).", "optB88-vdW single point on a slab in our DFT code, with a search for lower electronic states, 2 runs (66 to 71 atoms): 31 to 77 s each on 16 vCPUs (AMD EPYC).", "RPBE single point on a slab in our DFT code, with a search for lower electronic states, 2 runs (66 to 71 atoms): 29 to 58 s each on 16 vCPUs (AMD EPYC).", "searches for saddles and their ends with a learned potential, and not DFT (71 atoms): 28 s on one shared H100.", "rev-vdW-DF2 force constants of an adsorbate by finite differences in our DFT code (71 atoms): 592 s on 16 vCPUs (Intel Xeon)."]}